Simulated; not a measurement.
{"formula": "MgIn4Ga", "space_group": "C2/m", "property": "relaxed structure and formation energy", "method": {"name": "r²SCAN", "program": "dft", "known_error": "On alloys and other crystals with few anions or none in our tests, it missed measured formation enthalpies by 0.05 eV per atom and volumes by 1.5% on average. Its competing phases and elements may have used any of our builds. Put on one zero, their energies agreed within 0.13 meV per atom in nine of ten, but about one magnetic run in fifty ended in another state."}, "notes": ["A learned potential took the relaxation's first steps, and DFT finished it. No distortion of lower symmetry was looked for, except any that an order of spins or orbitals brings, so the crystal may be unstable against one.", "The hull is built from a list of measured and predicted phases of these elements, in the same method. Most of those were relaxed by a learned potential and then loosely by DFT, which in a few left the potential's cell as it was.", "The states at the Fermi level are averaged over about 0.1 eV.", "A label such as In1 counts that element's sites, in the structure's order.", "The formation energy is relative to hcp Mg, tetragonal In and α-Ga.", "Our list of phases has no other structure of this formula, so none was compared."], "values": {"formation_energy_eV_per_atom": -0.004, "energy_above_hull_meV_per_atom": 78, "cohesive_energy_eV_per_atom": 2.36, "band_gap_eV": 0.0, "states_at_fermi_level_per_eV_per_atom": 0.39, "unenhanced_sommerfeld_coefficient_mJ_per_K2_per_mol_of_atoms": 0.92, "density_g_per_cm3": 6.45, "volume_Å3_per_atom": 23.73, "magnetic_order": "none", "dimensions_of_bonding": 3, "is_polar": false, "nearest_neighbours_Å": {"In–Ga": 3.17, "Mg–In": 3.17}, "neighbours": {"Mg": "10 In (4 at 3.17, 4 at 3.22 and 2 at 3.33 Å) and 2 Ga at 3.21 Å [cuboctahedron]", "In1": "2 Ga at 3.17 Å, 7 In at 3.21 to 3.28 Å and 3 Mg (2 at 3.22 and 1 at 3.33 Å) [cuboctahedron]", "In2": "2 Mg at 3.17 Å, 7 In (3 at 3.21, 2 at 3.23 and 2 at 3.29 Å) and 3 Ga (2 at 3.22 and 1 at 3.34 Å) [cuboctahedron]", "Ga": "10 In (4 at 3.17, 4 at 3.22 and 2 at 3.34 Å) and 2 Mg at 3.21 Å [cuboctahedron]"}, "lowest_mixture_of_other_formulas": [{"formula": "MgInGa", "space_group": "F-43m", "share_of_atoms": 0.5, "formation_energy_eV_per_atom": -0.144, "structure_is_from": "Alexandria"}, {"formula": "In", "space_group": "Cmce", "share_of_atoms": 0.5, "formation_energy_eV_per_atom": -0.019, "lies_below_the_elements_reference": true, "structure_is_by_analogy": true}], "energy_above_that_mixture_meV_per_atom": 78}, "structure": {"cell": {"a": 5.579, "b": 9.893, "c": 5.456, "beta": 108.98}, "sites": [["Mg", "2a", 0, 0, 0], ["In", "4g", 0, 0.3371, 0], ["In", "4h", 0, 0.1622, 0.5], ["Ga", "2d", 0, 0.5, 0.5]], "relaxed_in": "r²SCAN", "before_relaxation": {"source": "a calculated one from the Alexandria database", "space_group": "C2/m", "cell": {"a": 5.608, "b": 9.883, "c": 5.638, "beta": 109.33}, "sites": [["Mg", "2a", 0, 0, 0], ["In", "4g", 0, 0.3376, 0], ["In", "4h", 0, 0.1628, 0.5], ["Ga", "2d", 0, 0.5, 0.5]]}}, "notes_on_the_results": {"notes": ["The relaxed crystal is itself among the listed phases, one from Alexandria.", "No moments survive from a start with parallel spins."]}, "run_times": {"relaxation_and_ground_state": ["The learned potential PET-MAD, first guess at the structure, which DFT may not use (6 atoms): 12 s on 4 vCPUs (AMD EPYC).", "r²SCAN single point, 3 runs (6 atoms): from 9 s (80 k-points, spin-polarised) to 16 s (240 k-points, spin-polarised, light settings) on 4 vCPUs (AMD EPYC), summing to 34 s.", "r²SCAN relaxation, 2 runs (6 atoms): 16 s (288 k-points, 12 steps) and 22 s (640 k-points, 9 steps) on 16 vCPUs (AMD EPYC).", "r²SCAN single point with band energies (6 atoms, 288 k-points, bands at 452 k-points): 12 s on 16 vCPUs (AMD EPYC).", "Together these used 16 vCPU-minutes."]}}